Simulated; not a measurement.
{"formula": "PdAuZn5", "space_group": "P4/mmm", "property": "optical response and colour of a metal", "method": {"name": "r²SCAN", "program": "dft", "known_error": "In our tests on 21 metals, its reflectance near 633 nm missed the measured one by 4 percentage points in the median, but by 19 to 28 in copper, TiN and AuAl₂, and in an earlier test by 38 in VN."}, "notes": ["The spectrum is that of independent particles, without local fields or spin–orbit coupling. The free electrons' damping isn't calculated, but taken as 0.1 eV. The transitions between bands are smeared by 0.1 eV, and their lifetimes, which would smooth peaks and dips, are left out.", "A reflectance is a flat surface's at normal incidence, and the colour is that of its mirror reflection in daylight. They and ε are means over polarisations. The film is free-standing and has that mean ε, and the sunlight is AM1.5G. The sphere is far smaller than the wavelength, and a value for a range is a mean over photon energy.", "The lowest plasmon is taken as the first energy at which ε₁ rises through zero with an ε₂ under 2, or under 5 if that zero is sharp. The strongest peak of energy loss can lie far higher. Over 8 eV ε₁ often grazes zero, so the plasmon can be many eV wide, and another zero could have counted. Its energy hasn't been tested against measurement."], "structure": {"cell": {"a": 4.469, "c": 5.539}, "sites": [["Pd", "1a", 0, 0, 0], ["Au", "1d", 0.5, 0.5, 0.5], ["Zn", "1b", 0, 0, 0.5], ["Zn", "4i", 0, 0.5, 0.2324]], "relaxed_in": "r²SCAN", "starting_structure": "a calculated one from the Alexandria database"}, "values": {"unscreened_plasma_energy_of_free_electrons_eV": 7.96, "least_unscreened_plasma_energy_over_polarisations_eV": 6.66, "polarisation_of_plasmon_and_onset": "across c", "lowest_plasmon_eV": 11.71, "interband_onset_eV": null, "reflectance_percent": {"450 nm": 66, "550 nm": 76, "633 nm": 78, "650 nm": 79}, "permittivity_at_633_nm": {"ε1": -17, "ε2": 12}, "interband_ε2": {"0.5 eV": 87, "0.75 eV": 56, "1 eV": 31, "1.25 eV": 22, "1.5 eV": 13, "2 eV": 11, "3 eV": 6.8, "5 eV": 4.3}, "plasmonic_quality_−ε1/ε2_at_633_nm": 1.4, "colour_CIELAB": {"L*": 89, "a*": -1, "b*": 7, "C*": 7}, "sunlight_absorbed_by_an_opaque_piece_percent": 19, "daylight_through_a_10_nm_film_percent": 31, "width_of_hyperbolic_range_eV": 0.0, "absorption_of_a_small_sphere_in_water_um2_per_um3": {"400 to 700 nm": 20, "700 to 1350 nm": 1.7}, "mean_interband_ε2_from_800_to_2500_nm": 38}, "ground_state": {"method": "r²SCAN", "program": "dft", "energy_above_hull_meV_per_atom": 70, "magnetic_order": "none"}, "notes_on_the_results": {"notes": ["The free electrons' plasma energy is 7.96 eV (8.5 across c and 6.7 along c). The plasmon is given for light polarised across c, where the crystal conducts best. With the transitions between bands, the lowest plasmon lies at 11.71 eV, where that polarisation's ε₁ rises through zero and ε₂, with the free electrons' part, is 1.4.", "For light polarised across c, the ε₂ of the transitions between bands is already over 1 at 0.3 eV, the lowest energy that is looked at, so no onset is given. A clear window, in which it stays under 1 just above the plasmon, is looked for only where the plasmon lies under 5 eV.", "The absorption of a small sphere of it in water has no strong, clear peak between 0.5 and 5 eV, but rises to 118 μm² per μm³ by 5 eV. The sphere's plasmon needs ε₁ near −3.5 and a small ε₂."]}, "run_times": {"this_property": ["r²SCAN single point with independent-particle optics (7 atoms, 500 k-points, 90 bands, k·p interpolation between the k-points): 56 s on 4 vCPUs (AMD EPYC)."]}}